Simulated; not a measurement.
{"formula": "MnFeCo2", "space_group": "P4/mmm", "property": "Bader charges", "method": {"name": "r²SCAN, with Bader's analysis of the density", "program": "our DFT code", "known_error": "In our tests on over 100 crystals, our DFT code's and VASP's mean charges of an element differed by 0.01 e in the median, and by about 0.3 e at most, in perchlorates, where our DFT code's match a calculation with all the electrons."}, "notes": ["A Bader charge is not an oxidation state: in a salt it's usually smaller, and in an alloy it also counts how the atoms share the space.", "Our own script averages the atoms' charges, and gives any maximum of the density on a bond between two like atoms of a non-metal or metalloid to those atoms.", "Electrons between the atoms, as in an electride, count as an atom's unless the density has a maximum there.", "The remaining notes are on the crystal's structure and ground state.", "r²SCAN puts the magnetic metals Cr, Fe and Co too low in energy beside many of their compounds, so one that has been made can seem unstable, most of all where that element is among its competing phases.", "r²SCAN can give a metal moments that are too large, or that the real one lacks, and can choose the wrong order."], "structure": {"cell": {"a": 2.845, "c": 5.706}, "sites": [["Mn", "1a", 0, 0, 0], ["Fe", "1b", 0, 0, 0.5], ["Co", "2h", 0.5, 0.5, 0.2588]], "relaxed_in": "r²SCAN", "starting_structure": "a guess, made by putting other elements into another crystal's structure, and relaxing or resizing it with learned potentials"}, "values": {"mean_charges_e": {"Mn": 0.45, "Fe": 0.27, "Co": -0.36}, "mean_basin_volumes_Å3": {"Mn": 10.9, "Fe": 10.8, "Co": 12.3}}, "ground_state": {"method": "r²SCAN", "program": "our DFT code", "energy_above_hull_meV_per_atom": 19, "magnetic_order": "ferromagnetic"}, "run_times": {"this_property": ["Our DFT code, r²SCAN single point with Bader charges (4 atoms, 4,536 k-points, spin-polarised): 2.0 min on 4 vCPUs (Intel Xeon)."]}}